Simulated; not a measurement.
{"formula": "InAlCr2O6", "space_group": "R3", "property": "refractive index and optical absorption", "method": {"name": "r²SCAN+U by independent particles, moved to HSE06's gap, without excitons, local fields, phonons or spin–orbit coupling", "program": "dft", "known_error": "We have no test on magnets, and in our tests on 54 other crystals with direct gaps over 1.2 eV, it missed the refractive index measured below the gap by 3% on average."}, "notes": ["In a magnet one shift for all transitions is crude, and those within an ion's own shell, which colour many such crystals, are missing.", "Spin–orbit coupling, which is left out, may change the gap and this spectrum.", "The onsets share the error of HSE06's gap. In our tests on 44 magnetic insulators of 3d metals, HSE06 missed the measured gap, mostly an edge of absorption, by 0.7 eV on average, and was usually too wide.", "Coordinates of k are in the reciprocal axes of the conventional cell.", "The remaining notes are on the crystal's structure and ground state.", "In our tests on oxides, the gap in r²SCAN with a U missed measured ones by 0.5 eV on average, and was about as often too wide as too narrow.", "r²SCAN+U can choose the wrong magnetic order, or give one to a crystal that really has none."], "values": {"refractive_index_at_long_wavelengths": 2.05, "electronic_permittivity": 4.19, "refractive_index_at_589_nm": 2.09, "refractive_index_at_589_nm_by_polarisation": {"across c": 2.1, "along c": 2.09}, "birefringence_at_long_wavelengths": 0.006, "birefringence_at_589_nm": 0.004, "abbe_number": 31, "onset_of_direct_absorption_at_1_per_μm_eV": 4.43, "onset_above_band_gap_eV": 0.08, "onset_of_direct_absorption_at_10_per_μm_eV": 4.61, "direct_absorption_at_589_nm_per_μm": 0, "efficiency_of_an_ideal_solar_cell_0.5_μm_thick_by_direct_absorption_percent": 0.0}, "structure": {"cell": {"a": 5.071, "c": 13.647}, "sites": [["In", "3a", 0, 0, 0], ["Al", "3a", 0, 0, 0.4881], ["Cr", "3a", 0, 0, 0.2864], ["Cr", "3a", 0, 0, 0.7921], ["O", "9b", 0.0179, 0.3449, 0.5491], ["O", "9b", 0.0269, 0.7285, 0.3906]], "relaxed_in": "r²SCAN+U (U = 1 eV on Cr)", "starting_structure": "a calculated one from the Alexandria database"}, "ground_state": {"method": "r²SCAN+U", "program": "dft", "energy_above_hull_meV_per_atom": 54, "magnetic_order": "ferromagnetic"}, "notes_on_the_results": {"notes": ["Every transition is moved up by 1.48 eV, which makes the least direct gap 4.36 eV, as in HSE06. That is also its band gap, to within 0.02 eV.", "The transition across r²SCAN+U's least direct gap, at the zone-boundary point k = (0, 0.5, 1), is weak: its Kane energy 2|p|²/m is 0.05 eV, as a mean over polarisations (0.07 across c and 0.01 along c). The first transition at that point whose mean Kane energy is 1 eV or more lies 2.75 eV higher.", "The polarisations' onsets lie close together: their spread, from where one reaches 1 per μm to where all do, is 0.01 eV.", "Up to 11 eV, the mean ε₂, smoothed, has peaks of 2.0 at 5.0 eV and 6.4 at 7.5 eV."]}, "run_times": {"this_property": ["HSE06 single point with band energies (10 atoms, 4×4×4 k-mesh, bands at 2 k-points, spin-polarised): 25 s on 16 vCPUs (AMD EPYC).", "r²SCAN+U single point with independent-particle optics, 2 runs (10 atoms, 8×8×8 k-mesh, spin-polarised): 32 s (1 k-point for the optics, 25 empty bands) and 3.7 min (36 empty bands) on 16 vCPUs (AMD EPYC).", "Together these used 74 vCPU-minutes."]}}